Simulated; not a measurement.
{"formula": "Ti3Cu4Al2", "space_group": "P-3m1", "property": "relaxed structure and formation energy", "method": {"name": "r²SCAN", "program": "dft", "known_error": "On alloys and other crystals with few anions or none in our tests, it missed measured formation enthalpies by 0.05 eV per atom and volumes by 1.5% on average. Its competing phases and elements may have used any of our builds. Put on one zero, their energies agreed within 0.13 meV per atom in nine of ten, but about one magnetic run in fifty ended in another state."}, "notes": ["A learned potential took the relaxation's first steps, and DFT finished it. No distortion of lower symmetry was looked for, except any that an order of spins or orbitals brings, so the crystal may be unstable against one.", "The hull is built from a list of measured and predicted phases of these elements, in the same method. Most of those were relaxed by a learned potential and then loosely by DFT, which in a few left the potential's cell as it was.", "In our tests the cohesive energies of 22 transition metals missed by 0.4 eV per atom on average, and a compound carries its elements' errors in proportion.", "The states at the Fermi level are averaged over about 0.1 eV.", "A label such as Ti1 counts that element's sites, in the structure's order.", "The formation energy is relative to ω-Ti (lower in r²SCAN than its usual form), fcc Cu and fcc Al.", "Our list of phases has no other structure of this formula, so none was compared.", "r²SCAN can give a metal moments that are too large, or that the real one lacks, and can choose the wrong order."], "caution": "Some of these results are doubtful; see the notes after them.", "structure": {"cell": {"a": 4.263, "c": 7.957}, "sites": [["Ti", "1a", 0, 0, 0], ["Ti", "2d", "1/3", "2/3", 0.4227], ["Cu", "2c", 0, 0, 0.3375], ["Cu", "2d", "1/3", "2/3", 0.0961], ["Al", "2d", "1/3", "2/3", 0.7782]], "relaxed_in": "r²SCAN", "before_relaxation": {"source": "a calculated one from the Alexandria database", "space_group": "P-3m1", "cell": {"a": 4.293, "c": 8.009}, "sites": [["Ti", "1a", 0, 0, 0], ["Ti", "2d", "1/3", "2/3", 0.4213], ["Cu", "2c", 0, 0, 0.3395], ["Cu", "2d", "1/3", "2/3", 0.0946], ["Al", "2d", "1/3", "2/3", 0.7757]]}}, "values": {"formation_energy_eV_per_atom": -0.29, "energy_above_hull_meV_per_atom": 27, "cohesive_energy_eV_per_atom": 4.38, "band_gap_eV": 0.0, "states_at_fermi_level_per_eV_per_atom": 0.32, "unenhanced_sommerfeld_coefficient_mJ_per_K2_per_mol_of_atoms": 0.76, "density_g_per_cm3": 5.99, "volume_Å3_per_atom": 13.91, "magnetic_order": "antiferromagnetic", "kind_of_order_is_decided_in_this_method": false, "net_moment_μB_per_formula_unit": 0.0, "dimensions_of_bonding": 3, "is_polar": false, "nearest_neighbours_Å": {"Cu–Al": 2.53, "Ti–Cu": 2.55}, "neighbours": {"Ti1": "8 Cu (6 at 2.58 and 2 at 2.69 Å) and 6 Al at 3.03 Å", "Ti2": "7 Cu (3 at 2.55, 1 at 2.60 and 3 at 3.11 Å), 3 Ti at 2.75 Å and 4 Al (1 at 2.83 and 3 at 2.93 Å)", "Cu1": "7 Ti (3 at 2.55, 1 at 2.69 and 3 at 3.11 Å), 1 Cu at 2.59 Å and 3 Al at 2.63 Å", "Cu2": "4 Al (1 at 2.53 and 3 at 2.66 Å), 4 Ti (3 at 2.58 and 1 at 2.60 Å) and 3 Cu at 2.90 Å", "Al": "7 Cu (1 at 2.53, 3 at 2.63 and 3 at 2.66 Å) and 7 Ti (1 at 2.83, 3 at 2.93 and 3 at 3.03 Å)"}, "lowest_mixture_of_other_formulas": [{"formula": "Ti2Cu3Al", "space_group": "P6_3/mmc", "share_of_atoms": 0.667, "formation_energy_eV_per_atom": -0.276, "structure_is_from": "Alexandria"}, {"formula": "TiCuAl", "space_group": "Cmcm", "share_of_atoms": 0.333, "formation_energy_eV_per_atom": -0.401, "structure_is_from": "our own calculations"}], "energy_above_that_mixture_meV_per_atom": 27}, "notes_on_the_results": {"notes": ["The relaxed crystal is itself among the listed phases, one from Alexandria.", "The magnetic order is undecided, since the lowest states are too close to rank with confidence."]}, "run_times": {"relaxation_and_ground_state": ["The learned potential PET-MAD, first guess at the structure, which DFT may not use (9 atoms): 13 s on 4 vCPUs (AMD EPYC).", "r²SCAN single point, 3 runs (9 atoms, spin-polarised): from 6 s (81 k-points) to 32 s (900 k-points) on 4 vCPUs, summing to 55 s.", "r²SCAN relaxation (9 atoms, 375 k-points, spin-polarised, 6 steps): 13 s on 16 vCPUs (AMD EPYC).", "r²SCAN single point, 5 runs (9 atoms, light settings): from 7 s (405 k-points) to 16 s (450 k-points, spin-polarised) on 4 vCPUs (AMD EPYC), summing to 62 s.", "r²SCAN single point, 7 runs (spin-polarised): from 14 s (18 atoms, 225 k-points, light settings) to 49 s (36 atoms, 144 k-points, light settings) on 16 vCPUs (AMD EPYC), summing to 3.0 min.", "r²SCAN single point (9 atoms, 405 k-points, spin-polarised, light settings): 97 s on 4 vCPUs (AMD EPYC).", "r²SCAN single point (18 atoms, 225 k-points, spin-polarised, light settings): 28 s on 16 vCPUs (AMD EPYC).", "r²SCAN single point with band energies (18 atoms, 450 k-points, bands at 115 k-points, spin-polarised): 66 s on 16 vCPUs (Intel Xeon).", "Together these used 92 vCPU-minutes."]}}